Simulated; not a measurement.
{"formula": "CsZn2SbBr8", "space_group": "R-3", "property": "effective masses", "method": {"name": "r²SCAN+rVV10 without spin–orbit coupling or phonons, as the bare bands' conductivity masses, averaged over each edge's carriers at 300 K", "program": "The DFT code and BoltzTraP2 26.3.1", "known_error": "We have no test on bands as narrow as its holes', whose masses depend strongly on the functional, and whose real carriers often hop as small polarons, while in our tests the electrons' masses of 12 semiconductors were 8% off HSE06's."}, "notes": ["A carrier's mass is the harmonic mean over directions.", "The distance to the next band is the least at one k-point, among the states within 0.1 eV of the edge.", "Spin–orbit coupling on its heavy atoms can change the masses markedly.", "Coordinates of k are in the reciprocal axes of the conventional cell.", "The remaining notes are on the crystal's structure and ground state.", "The gap of a halide in r²SCAN+rVV10 is typically 25 to 35% too narrow, by our tests.", "With spin–orbit coupling a gap in r²SCAN+rVV10 is usually too narrow, so it needn't be nearer the real one than the gap without."], "caution": "Some of these results are doubtful; see the notes after them.", "structure": {"cell": {"a": 6.726, "c": 29.121}, "sites": [["Cs", "3a", 0, 0, 0], ["Zn", "6c", 0, 0, 0.2514], ["Sb", "3b", 0, 0, 0.5], ["Br", "6c", 0, 0, 0.3312], ["Br", "18f", -0.0006, 0.3174, 0.1109]], "relaxed_in": "r²SCAN+rVV10", "starting_structure": "a calculated one from the Alexandria database"}, "values": {"electron_mass_mₑ": 0.93, "electron_masses_by_direction_mₑ": {"in the ab plane": 0.65, "along c": 7.5}, "electron_density_of_states_mass_mₑ": 1.5, "effective_density_of_conduction_states_at_300_K_per_cm3": 4.8e+19, "conduction_bottom_at": "zone-boundary point k = (0, 0, 1.5)", "distance_to_the_next_conduction_band_eV": 0.19, "hole_mass_mₑ": 8.2, "hole_masses_by_direction_mₑ": {"in the ab plane": 7.4, "along c": 10}, "hole_density_of_states_mass_mₑ": 13, "effective_density_of_valence_states_at_300_K_per_cm3": 1.2e+21, "valence_top_at": "near k = (0.31, 0.33, 0.94)", "distance_to_the_next_valence_band_eV": 0.0}, "ground_state": {"method": "r²SCAN+rVV10", "program": "dft", "energy_above_hull_meV_per_atom": 41, "magnetic_order": "none"}, "notes_on_the_results": {"notes": ["HSE06 puts the valence top near k = (0, 0.25, 0.5), so the holes' masses may differ from these.", "The remaining notes are on the crystal's structure and ground state.", "The crystal's relaxation moved far from the starting structure."]}, "run_times": {"this_property": ["r²SCAN+rVV10 single point with band energies, 5 runs (12 atoms, 32 k-points): from 8 s (bands at 35 k-points) to 40 s (bands at 320 k-points) on 16 vCPUs (Intel Xeon), summing to 1.8 min.", "r²SCAN+rVV10 single point with band energies (12 atoms, 32 k-points, bands at 1 k-point): 11 s on 4 vCPUs (Intel Xeon).", "BoltzTraP2, band interpolation and Boltzmann transport (12 atoms, 6 bands, 526 irreducible k-points): 6 s on 4 vCPUs (AMD EPYC).", "Together these used 29 vCPU-minutes."]}}